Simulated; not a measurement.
{"property": "XPS core-level shifts at a defect", "host": "wurtzite AlN", "formula": "AlN", "space_group": "P6_3mc", "defect": "Ge on a site of Al", "symbol": "Ge_Al(+1)", "charge": 1, "series": ["Core-level shifts of the host's atoms around a guest on a site of Al in wurtzite AlN"], "method": "Every value is calculated by DFT, and not measured, in the plane-wave PAW program VASP 6.6.1. The cell has 160 sites, on a lattice from r²SCAN in our DFT code, with one mean-value k-point, a cutoff of 410 eV, a finer grid for the density than usual and the PAW files Al_GW, Ge_d_GW and N. The start is the lowest state of this charge in an earlier search of many sites, shapes and spins, in r²SCAN and HSE06. Its relaxation is in the meta-GGA r²SCAN, as a closed shell. That state's bonds, charges and core levels are used to choose at most three atoms, within 5.5 Å of the defect. On that structure, r²SCAN, the screened hybrid HSE06 and the GGA PBEsol give each one's binding energy as the difference of two total energies (ΔSCF), without and with a whole core hole. Its electron leaves the cell, the valence electrons relax, and the atoms and the other core electrons are held. The hole has no spin, and there is no spin–orbit coupling. Such an energy holds a constant of the PAW file, so only its shift is given, from a reference in the same supercell. Our own code aligns each cell with the perfect one by its far atoms' core levels, and takes out the potential of a charged defect's images, as Kumagai and Oba's point charges (Phys. Rev. B 89, 195205) in the crystal's calculated static permittivity. Bader charges are from critic2, with the smooth valence density summed in the whole density's basins, so they can differ from all-electron ones. The warm-ups start from neutral atoms' density, which in a charged cell draws a harmless warning from VASP's mixer (BRMIX).", "definitions": "A positive shift is to a higher binding energy. It's that between two peaks of one sample, with one Fermi level, in the limit of few defects. A defect that moves the Fermi level also moves all the peaks together, which isn't counted. A charged defect's own potential is counted, with no screening by free carriers or by a nearby defect of the other sign. The initial-state part is from the Kohn–Sham core level in the ground state, and the screening part is the rest, which is negative where the electrons screen the hole better than at the reference. The final state is the one that an SCF with a closed shell reached, and there are no satellites, widths or intensities. Few atoms lie beside a dilute defect, so a shift doesn't show that its peak could be seen. A small v is a vacancy.", "lab_check": "This method missed its lab check, whose mark was a mean miss of 25%. On 36 shifts of a host's atom with one or two known bonds changed, r²SCAN's mean miss was 0.63 eV, or 56% of the measured shifts' mean size (59% in HSE06 and 52% in PBEsol). Of the 34 that were measured at 0.3 eV or more, it gave 33 the right sign and 1 almost no shift, but it gave the smaller shift of Si–H in silicon the wrong sign. All are lines of O, C, Si, Ge or As, so no metal's line was checked, and none was measured at a lone defect in a bulk crystal. They are of the same bond at a surface, at an interface or in a film, where its strain, screening and charge differ. Our shift was too large in 13 of the 14 where our defect was charged (mostly O–H), and too small in 15 of the 22 where it was neutral. On 6 shifts between two forms of a guest, mostly in heavily doped or implanted samples, r²SCAN's mean miss was 2.55 eV (89%), with every sign right. Most of that miss is from two shifts in SiO₂ between forms of opposite charge, which it made about 2.5 times too large.", "known_error": "In our tests in r²SCAN, a cell about twice as large moved 35 shifts at 16 charged defects by a mean 0.02 eV (1.5% of their mean size) and at most 0.08, and 12 shifts at 6 neutral ones by a mean 0.04 eV (6%) and at most 0.15, at a deep defect in silicon. A cutoff of 600 eV with harder PAW files for the light elements moved 20 shifts by a mean 0.01 eV (0.7%). Like atoms' core levels in the perfect cells differ by up to 0.04 eV, and mostly by under 0.01, so a shift of under 0.1 eV means little. Searching 61 defects again, with three times the random moves, found a lower state at 7 of their 183 stable charges (4%).", "notes": ["Ge's own line isn't given, as this defect is the reference for Ge's other forms in this crystal.", "In our tests on a few gas molecules, the frozen core of this PAW file for Al put two Al 2p shifts a mean 0.15 eV (12%) off all-electron ΔSCF's in PySCF."], "lines": [{"line": "N 1s", "atom": "N2", "which": "the N whose bonds the defect changes most, or one of several such, which is on or near a site of its own, 1.9 Å from the nearest part of the defect", "neighbours_in_r²SCAN": "1 Ge at 1.87 Å and 3 Al at 1.92 to 1.94 Å", "Bader_charge_in_r²SCAN_e": -2.14, "against": "the line of N in the perfect crystal", "shift_eV": {"r²SCAN": 1.22, "HSE06": 1.25, "PBEsol": 1.19}, "agreement_between_methods": "The three methods agree on the sign. They span 0.06 eV, or 5% of their mean size.", "parts_in_r²SCAN_eV": {"initial_state": 1.4, "screening": -0.18}, "alignment_and_images_included_in_r²SCAN_eV": 0.4, "reference_sites_in_r²SCAN": [{"neighbours": "4 Al at 1.89 to 1.90 Å", "Bader_charge_e": -2.41}]}, {"line": "Al 2p", "atom": "Al17", "which": "of the Al at and around the defect, the one with the largest initial-state shift, which is on or near a site of its own, 3.1 Å from the nearest part of the defect", "neighbours_in_r²SCAN": "4 N at 1.87 to 1.92 Å", "Bader_charge_in_r²SCAN_e": 2.41, "against": "the line of Al in the perfect crystal", "shift_eV": {"r²SCAN": 0.57, "HSE06": 0.57, "PBEsol": 0.55}, "agreement_between_methods": "The three methods agree on the sign. They span 0.02 eV, or 4% of their mean size.", "parts_in_r²SCAN_eV": {"initial_state": 0.57, "screening": 0.0}, "alignment_and_images_included_in_r²SCAN_eV": 0.38, "reference_sites_in_r²SCAN": [{"neighbours": "4 N at 1.89 to 1.90 Å", "Bader_charge_e": 2.41}]}], "structure_in_r²SCAN": {"shape": "One Ge lies on a 4-fold site of Al, with 4 N at 1.87 to 1.88 Å.", "largest_force_eV_per_Å": 0.03, "triplet_above_the_closed_shell_at_this_structure_and_k_point_eV": 5.47, "nearest_and_most_shifted_atoms": {"columns": "atom, x, y and z (Å from the defect's middle), Bader charge (e), and initial-state shift (eV; Al 2p and N 1s) from its own site in the perfect crystal, or for one of the defect's own atoms from its reference", "rows": ["Ge1 0.000 0.000 0.000 +2.03 –", "N2 -1.539 0.889 -0.596 -2.14 +1.40", "N3 0.000 -1.777 -0.596 -2.14 +1.40", "N4 1.540 0.889 -0.597 -2.14 +1.40", "N5 0.000 0.001 1.884 -2.15 +1.38", "N6 0.000 0.001 -3.085 -2.41 +0.50", "Al7 0.000 -1.820 2.502 +2.41 +0.55", "Al8 -1.577 0.912 2.503 +2.41 +0.56", "Al9 1.577 0.911 2.503 +2.41 +0.56", "Al10 -1.555 0.899 -2.533 +2.42 +0.54", "Al11 0.000 -1.796 -2.533 +2.42 +0.54", "Al12 1.556 0.899 -2.533 +2.42 +0.54", "Al13 -3.130 -0.013 0.004 +2.41 +0.57", "Al14 -1.577 -2.704 0.004 +2.41 +0.57", "Al15 -1.552 2.718 0.005 +2.41 +0.56", "Al16 1.578 -2.704 0.004 +2.41 +0.57", "Al17 3.131 -0.013 0.004 +2.41 +0.57"]}, "primitive_cell_Å": ["3.1071 0.0000 0.0000", "-1.5536 2.6908 0.0000", "0.0000 0.0000 4.9789"], "supercell_matrix": [[-4, 0, 0], [1, -2, 2], [2, 5, 0]], "nearest_image_Å": 12.4}, "run_times": ["r²SCAN relaxation in VASP, with core levels and a triplet's single point (160 atoms): 377 s on 16 vCPUs (AMD EPYC).", "r²SCAN relaxation of the perfect cell in VASP, with core levels (160 atoms): 212 s on 16 vCPUs (AMD EPYC).", "r²SCAN single point in VASP, and its Bader charges in critic2, 2 runs (160 atoms): 374 to 461 s each on 16 vCPUs (AMD EPYC, Intel Xeon).", "r²SCAN single points without a core hole and with each, in VASP, from a semilocal warm-up, 3 runs (160 atoms): 349 to 667 s each on 16 vCPUs (AMD EPYC, Intel Xeon).", "HSE06 single point without a core hole, in VASP, from a semilocal warm-up, 2 runs (160 atoms): 705 to 840 s each on 16 vCPUs (AMD EPYC).", "HSE06 single point with a core hole, in VASP, from a semilocal warm-up, 4 runs (160 atoms): 332 to 525 s each on 16 vCPUs (AMD EPYC, Intel Xeon).", "PBEsol single points without a core hole and with each, in VASP, from a semilocal warm-up, 3 runs (160 atoms): 110 to 183 s each on 16 vCPUs (AMD EPYC).", "PBEsol single point without a core hole, in VASP, from a semilocal warm-up (160 atoms): 184 s on 16 vCPUs (AMD EPYC)."]}